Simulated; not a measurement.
{"formula": "CaSn2O2(PO4)2", "space_group": "Fddd", "property": "electric field gradients and quadrupole couplings", "method": {"name": "r²SCAN", "program": "dft", "known_error": "In our tests on 74 crystals, 83 quadrupole couplings of various elements lay typically 10% from the measured ones, and within 25% four times in five, though small ones can be far off."}, "notes": ["The gradients are for atoms at rest. Vzz is the tensor's principal value of largest size. A coupling is the size of eQVzz/h, for the isotope's tabulated quadrupole moment Q (Stone, IAEA, INDC(NDS)-0833, 2021). A site's number counts its element's sites in the structure's order.", "Spin–orbit coupling is left out, which can move the gradients at and beside Sn. In our tests it moved some heavy elements' by next to nothing, and Bi's in Bi₂Se₃ by over half.", "The remaining notes are on the crystal's structure and ground state.", "The gap in r²SCAN is typically 20 to 30% too narrow, by our tests."], "structure": {"origin_choice": 2, "cell": {"a": 7.512, "b": 11.807, "c": 16.413}, "sites": [["Ca", "8a", 0.125, 0.125, 0.125], ["Sn", "16d", 0.5, 0.5, 0.5], ["P", "16g", 0.125, 0.125, 0.3301], ["O", "16g", 0.125, 0.125, 0.5467], ["O", "32h", 0.0368, 0.3651, 0.5232], ["O", "32h", 0.1032, 0.0201, 0.8643]], "relaxed_in": "r²SCAN", "starting_structure": "a calculated one from the Materials Project"}, "values": {"sites": {"Ca": {"Vzz_1e21_V_per_m2": 3.06, "asymmetry": 0.41, "isotope": "43Ca", "quadrupole_coupling_size_MHz": 3.02, "highest_NQR_line_MHz": 0.637}, "Sn": {"Vzz_1e21_V_per_m2": -33.5, "asymmetry": 0.19}, "P": {"Vzz_1e21_V_per_m2": 0.88, "asymmetry": 0.39}, "O1": {"Vzz_1e21_V_per_m2": 13.3, "asymmetry": 0.52, "Vzz_axis": "at 24° to its shortest bond (to Sn)", "isotope": "17O", "quadrupole_coupling_size_MHz": 8.23, "highest_NQR_line_MHz": 2.36}, "O2": {"Vzz_1e21_V_per_m2": 9.63, "asymmetry": 0.34, "Vzz_axis": "towards a neighbouring P", "isotope": "17O", "quadrupole_coupling_size_MHz": 5.96, "highest_NQR_line_MHz": 1.75}, "O3": {"Vzz_1e21_V_per_m2": 9.09, "asymmetry": 0.78, "Vzz_axis": "at 12° to its shortest bond (to P)", "isotope": "17O", "quadrupole_coupling_size_MHz": 5.63, "highest_NQR_line_MHz": 1.54}}}, "ground_state": {"method": "r²SCAN", "program": "dft", "energy_above_hull_meV_per_atom": 64, "magnetic_order": "none"}, "notes_on_the_results": {"notes": ["By Löwdin's projections, O1's p orbital along the axis of Vzz holds 1.47 electrons, and the two across it 1.81 each on average; O2's p orbital along the axis of Vzz holds 1.53 electrons, and the two across it 1.79 each on average; O3's p orbital along the axis of Vzz holds 1.54 electrons, and the two across it 1.78 each on average. These counts move charge from anions to cations, so they compare only between sites with like neighbours, and to about 0.03 electron. In our tests such counts followed large changes of a gradient, but not always those of about 10%.", "The remaining notes are on the crystal's structure and ground state.", "The crystal's relaxation began in space group Fdd2 with 30 atoms in the primitive cell, and ended within 0.03 Å of the higher symmetry of space group Fddd."]}, "run_times": {"this_property": ["r²SCAN single point with electric field gradients (30 atoms, 135 k-points): 19 s on 16 vCPUs (AMD EPYC).", "r²SCAN single point (30 atoms, 135 k-points): 27 s on 16 vCPUs (AMD EPYC).", "Together these used 12 vCPU-minutes."]}}